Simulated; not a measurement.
{"formula": "ZnP2O6", "space_group": "Cc", "property": "elastic stiffness", "method": {"name": "r²SCAN, from the stresses under strains of about 1% with the atoms relaxed, at 0 K", "program": "dft", "known_error": "In our tests of r²SCAN on semiconductors and insulators without moments, the bulk modulus was typically 6% from the measured one (167 crystals), and the shear modulus 4%, mostly too high (57)."}, "notes": ["The constants are the independent ones, in Voigt's notation, with x along a and y in the plane of a and b.", "The first three moduli are a polycrystal's, as Hill's means of Reuss's and Voigt's bounds, and they give the sound speeds and the Debye temperature. The hydrostatic bulk modulus is a single crystal's, in the limit of zero pressure. The minimum conductivity is Cahill's estimate of what vibrations alone would carry in the same solid fully disordered, at high temperature, and isn't the crystal's.", "An elastically stable crystal can still have unstable vibrations.", "The remaining notes are on the crystal's structure and ground state.", "A real form can lie above another if it is made at high pressure or temperature. DFT can also misrank two forms, as r²SCAN puts rutile above anatase, and hcp Co above bcc.", "The gap in r²SCAN is typically 20 to 30% too narrow, by our tests."], "caution": "Some of these results are doubtful; see the notes after them.", "structure": {"cell": {"a": 7.658, "b": 7.628, "c": 16.346, "beta": 92.07}, "sites": [["Zn", "4a", 0, 0.0993, 0], ["Zn", "4a", 0.0896, 0.1937, 0.2155], ["P", "4a", 0.176, 0.2105, 0.7435], ["P", "4a", 0.1893, 0.4806, 0.3554], ["P", "4a", 0.4108, 0.0176, 0.9727], ["P", "4a", 0.4153, 0.2705, 0.108], ["O", "4a", 0.0016, 0.4328, 0.3895], ["O", "4a", 0.0361, 0.3027, 0.6817], ["O", "4a", 0.1177, 0.0316, 0.7657], ["O", "4a", 0.1542, 0.3242, 0.8235], ["O", "4a", 0.2195, 0.3607, 0.2857], ["O", "4a", 0.2204, 0.0371, 0.9563], ["O", "4a", 0.2331, 0.2084, 0.1201], ["O", "4a", 0.3212, 0.4926, 0.4238], ["O", "4a", 0.3515, 0.2314, 0.7088], ["O", "4a", 0.4501, 0.4618, 0.0974], ["O", "4a", 0.478, 0.1515, 0.506], ["O", "4a", 0.4881, 0.1711, 0.0307]], "relaxed_in": "r²SCAN", "starting_structure": "a measured one from the Crystallography Open Database"}, "values": {"bulk_modulus_GPa": 34.8, "shear_modulus_GPa": 17.3, "young_modulus_GPa": 44.4, "poisson_ratio": 0.29, "elastically_stable": true, "elastic_constants_GPa": {"C11": 84.1, "C12": 23.0, "C13": 16.7, "C22": 73.0, "C23": 13.6, "C33": 56.9, "C44": 9.6, "C55": 28.0, "C66": 13.2, "C15": -4.4, "C25": 2.4, "C35": -4.4, "C46": -6.1}, "density_g_per_cm3": 3.11, "hydrostatic_bulk_modulus_GPa": 34.0, "bulk_modulus_bounds_GPa": [34.0, 35.6], "shear_modulus_bounds_GPa": [13.6, 20.9], "universal_anisotropy_index": 2.7, "bulk_over_shear_modulus": 2.02, "young_moduli_along_x_y_z_GPa": [73.4, 64.5, 51.8], "linear_compressibilities_along_x_y_z_per_TPa": [6.88, 8.91, 13.6], "longitudinal_sound_speed_km_per_s": 4.31, "transverse_sound_speed_km_per_s": 2.36, "mean_sound_speed_km_per_s": 2.63, "debye_temperature_K": 331, "minimum_lattice_thermal_conductivity_W_per_m_K": 0.9}, "measured": ["Measured on Zn(PO3)2 (amorphous): density 2.88 g/cm³ (melt-quenched glass)."], "ground_state": {"method": "r²SCAN", "program": "dft", "energy_above_hull_meV_per_atom": 15, "magnetic_order": "none"}, "notes_on_the_results": {"notes": ["The crystal is so anisotropic that its polycrystal's shear modulus, and what follows from that, is only a rough guide.", "The remaining notes are on the crystal's structure and ground state.", "The crystal lies 15 meV per atom above another structure of this formula, a measured one (COD 1007095) in space group C2/c."]}, "run_times": {"this_property": ["r²SCAN relaxation in a fixed cell for the elastic constants, 9 runs (36 atoms, 48 k-points): from 36 s (5 steps) to 2.2 min (10 steps) on 16 vCPUs (AMD EPYC), summing to 11 min."]}}